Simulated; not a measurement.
{"material": "amorphous Ga₉Se₉₁", "family": "selector and phase-change alloys", "design": {"base": "Se", "second": "Ga", "second_percent": 9, "third": null, "third_percent": 0, "fourth": null, "fourth_percent": 0}, "nominal_atomic_percent": {"Ga": 9.0, "Se": 91.0}, "method": "One cell of this glass. A learned potential (a NEP) made a melt of about 101 atoms at 1400 K. The DFT code then cooled it on r²SCAN+rVV10's own forces, from 1200 to 300 K at 14 K/ps under 0.3 GPa, at Γ, with large-core PAW datasets, a cutoff of 300 eV, a smearing of 0.15 eV, steps of 10 fs and a loose convergence of the electrons. It then relaxed the atoms and the volume at 0 K, with its usual datasets. One cell's values scatter about the glass's. The load was chosen to bring six trial glasses near their measured densities when a learned potential cooled them. So fast a quench leaves more disorder than a real glass has, and the composition may really crystallise or unmix. The DFT code calculated the cells in r²SCAN+rVV10 at Γ, without spin. A cell counts as relaxed if no force is over 0.15 eV/Å. A learned potential proposes how the ions follow a strain or a field, and directions in which it slides are pinned. That can leave one cell's modulus a fifth too high. The moduli are Voigt's averages, an upper bound. Neighbours are counted within 0.4 Å of the sum of their covalent radii but not across four-membered rings, and their means are over the atoms. The mean bond length averages each kind of bond's median. The formation energy is from the elements' crystals, in the same build and at the same cutoff but on their own k-meshes, with no correction. The electrons' responses are plain r²SCAN's. ε∞ and the Born charges are by perturbation theory, on a shifted 2×2×2 mesh. The spectrum is the DFT code's, of independent electrons on a 2×2×2 mesh, with the empty bands raised by HSE06's shift. Tauc's line is fitted where α is 100,000 to 400,000 per cm. The index is at 1550 nm, from that spectrum alone. The index leaves out the defects' absorption, below the Tauc gap or under 0.25 eV in r²SCAN. From that cut up to the foot of the range of Tauc's fit, or to 0.2 eV above the cut if that is higher, ε₂ is capped by a curve of Tauc's form, (1 − cut/E)², which is scaled to meet the spectrum there, so that ε₂ falls to zero with no step. That shape is a choice. The cut, and the share of ε₂ that the cap keeps, are the whole glass's. A nearly gapless cell's index can be a fifth from the others'. In plain r²SCAN this cell's gap is 0.26 eV at Γ, but 0.21 eV on the spectrum's mesh, so a gap at Γ overstates its band gap.", "check_against_measurements": "None of these values has been checked against measurements.", "atoms_in_the_cell": {"Ga": 10, "Se": 93}, "density_g_per_cm3": 4.328, "youngs_modulus_gpa": null, "mean_coordination": 2.272, "mean_bond_length_angstrom": 2.38, "formation_energy_ev_per_atom": -0.073, "refractive_index": 2.636, "tauc_gap_ev": 1.495, "bulk_modulus_gpa": null, "shear_modulus_gpa": null, "hse06_gap_between_levels_at_gamma_ev": 0.439, "failures": ["It gave no response to a field. Its gap in r²SCAN is under 0.25 eV, at Γ or on a 2×2×2 mesh, which is too narrow for a response to a field."], "structure_relaxed_by_dft": {"cubic_cell_side_angstrom": 14.558, "positions_angstrom": {"Ga": [[12.243, 3.41, 10.424], [1.194, 2.63, 9.103], [2.691, 10.817, 10.109], [9.699, 1.977, 0.051], [0.378, 12.8, 7.906], [2.841, 9.502, 7.125], [12.437, 0.407, 9.495], [2.005, 4.936, 0.789], [13.357, 3.51, 1.192], [13.993, 11.564, 10.731]], "Se": [[4.13, 3.62, 5.729], [7.353, 13.17, 9.412], [7.756, 5.196, 9.01], [7.306, 10.846, 6.321], [12.113, 13.083, 11.124], [3.02, 7.353, 5.921], [1.413, 12.909, 10.165], [0.15, 6.176, 3.751], [11.263, 7.394, 11.627], [2.32, 2.41, 12.471], [4.461, 10.498, 8.567], [14.056, 9.845, 12.389], [9.636, 9.795, 0.178], [3.669, 5.069, 13.379], [6.251, 8.753, 6.178], [13.062, 11.0, 2.549], [0.099, 9.334, 1.893], [2.212, 11.545, 13.854], [11.358, 10.045, 6.143], [9.617, 2.009, 2.442], [13.385, 0.122, 2.056], [1.883, 10.679, 5.329], [3.508, 5.489, 2.568], [0.492, 6.645, 0.007], [5.319, 4.389, 1.527], [10.919, 13.17, 0.022], [6.031, 2.855, 4.601], [3.541, 10.326, 12.301], [13.465, 7.948, 11.114], [9.765, 1.451, 6.868], [11.849, 4.488, 12.563], [14.078, 1.795, 10.643], [8.58, 5.583, 2.451], [9.272, 10.675, 12.619], [14.498, 14.336, 13.129], [8.192, 3.726, 13.959], [5.671, 12.462, 5.811], [5.727, 1.825, 12.657], [2.031, 12.862, 6.201], [9.791, 9.636, 4.421], [8.764, 0.107, 5.183], [9.931, 8.442, 9.971], [6.711, 0.821, 9.234], [9.971, 7.224, 7.99], [10.474, 6.114, 3.691], [14.06, 13.038, 0.44], [12.401, 3.129, 3.411], [2.041, 5.773, 11.653], [9.813, 3.687, 6.178], [9.762, 11.864, 1.489], [13.172, 5.972, 1.215], [10.555, 1.802, 9.915], [7.54, 7.107, 12.176], [6.932, 10.728, 12.344], [6.686, 7.898, 4.034], [2.315, 0.205, 13.276], [3.504, 6.995, 10.286], [9.581, 5.407, 0.282], [1.032, 2.808, 0.972], [11.913, 7.882, 6.845], [0.793, 6.708, 6.029], [10.663, 11.694, 9.684], [11.079, 8.283, 3.006], [7.564, 1.905, 11.155], [3.235, 2.178, 10.281], [0.618, 5.009, 8.896], [5.73, 4.152, 9.618], [4.174, 5.566, 8.523], [13.03, 14.137, 7.381], [13.85, 10.571, 8.424], [9.096, 14.428, 13.38], [6.278, 13.372, 3.734], [14.292, 3.955, 4.529], [13.339, 12.161, 4.556], [3.711, 1.674, 7.034], [6.504, 7.24, 14.321], [9.447, 12.999, 8.245], [0.151, 13.988, 3.856], [12.859, 4.884, 8.604], [1.371, 1.462, 7.004], [4.272, 7.373, 13.813], [5.258, 2.226, 2.482], [10.354, 14.541, 3.475], [6.471, 8.817, 11.02], [12.043, 2.465, 13.855], [1.141, 9.142, 8.983], [5.943, 10.402, 1.365], [7.239, 13.708, 0.207], [7.771, 4.702, 6.684], [4.912, 12.391, 2.083], [5.608, 14.096, 13.103], [4.988, 8.633, 2.604], [2.147, 10.35, 1.332]]}}, "notes_on_the_results": {"why_null": "Values of youngs_modulus_gpa, bulk_modulus_gpa and shear_modulus_gpa that aren't known to be sound are left out."}, "run_times": ["melt and quench on a learned NEP in LAMMPS, and an anneal on PET-MAD-S 1.6, of which only 4 hot melts are used here, 6 runs (97 to 104 atoms): 726 to 1,216 s each on 4 vCPUs (AMD EPYC, Intel Xeon).", "r²SCAN+rVV10 dynamics in the DFT code, for one of a quench's four stages, 16 runs (98 to 104 atoms): 173 to 256 s each on one H200.", "r²SCAN+rVV10 relaxation, 4 runs (98 to 104 atoms): 227 to 440 s each on 8 vCPUs (AMD EPYC).", "r²SCAN optical spectrum and HSE06 levels in the DFT code, 4 runs (98 to 104 atoms): 124 to 220 s each on 16 vCPUs (AMD EPYC).", "r²SCAN+rVV10 elastic constants in the DFT code, with the ions' moves proposed by the learned potential PET-MAD-S 1.6, 4 runs (98 to 104 atoms): 220 to 1,256 s each on 16 vCPUs (AMD EPYC, Intel Xeon).", "r²SCAN response to a field in the DFT code, 2 runs (98 atoms): 938 to 1,296 s each on 16 vCPUs (Intel Xeon).", "r²SCAN+rVV10 force constants in the DFT code, along moves proposed by the learned potential PET-MAD-S 1.6, 2 runs (98 atoms): 165 to 306 s each on 16 vCPUs (AMD EPYC, Intel Xeon)."]}